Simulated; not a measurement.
{"formula": "Sr3Zn3Ga", "space_group": "C2/m", "property": "orbital make-up of the electronic states", "method": {"name": "r²SCAN, with Löwdin's projections of the states", "program": "our DFT code", "known_error": "In our tests on 61 crystals, our DFT code and VASP agreed within 0.05 eV on a centre and 1 point on a share nine times in ten, but another choice of orbitals often changes a share by 10 to 60% of itself, and typically moves a centre by 0.1 eV, or by 0.3 for an early metal's d and 0.7 for a metal's p."}, "notes": ["Our DFT code projects the states on free atoms' orbitals, made orthogonal by Löwdin's method, and our own script averages over energy, so counts and shares are approximate.", "A shell's centre is the mean energy of the middle 80% of its filled states, over all its element's atoms, and its marks are the means around their 10% and 90% points. Its count includes its share of the bonds, so a formally empty shell has one too.", "In our tests against measurement (in arXiv:1505.05245 and arXiv:2007.11150), r²SCAN put the d states of Zn and Cd 1.6 to 3.2 eV too high.", "Energies are from the Fermi level, and states are counted down to −17 eV. A shell may have gaps between its marks, so its centre is a mean and needn't be a level. Weight in a distant band can pull a mark far out, and the centre too.", "Densities of states are of both spins, and are converged to about 5%, except beside narrow peaks and in dips. Those at the Fermi level are averaged over about 0.1 eV, so beside a steep edge they take in its tail.", "The rest of the states lies in shells that aren't named, such as most elements' outer s, or in no orbital, as between the atoms. Most metals' empty p shells aren't projected on, so their neighbours' counts and shares take in part of that weight.", "The empty d shell of Sr is projected on for the shares, and not for the counts.", "The d shell of Sr is wide enough to take in part of the neighbours' states, so its weight at the Fermi level can be too high."], "values": {"filled_shells": {"Zn 3d": {"electrons_per_atom": 10.0, "centre_eV": -7.28, "lower_mark_eV": -7.6, "upper_mark_eV": -7.1}, "Ga 4s": {"electrons_per_atom": 1.7, "centre_eV": -5.91, "lower_mark_eV": -7.8, "upper_mark_eV": -2.4}, "Ga 4p": {"electrons_per_atom": 3.5, "centre_eV": -1.65, "lower_mark_eV": -4.7, "upper_mark_eV": -0.3}}, "states_at_the_fermi_level_per_eV_per_atom": 0.65, "mean_states_per_eV_per_atom_in_ranges_from_the_fermi_level": {"−1.5 to 0 eV": 0.55, "−0.3 to 0 eV": 0.66, "0 to 0.3 eV": 0.59, "0 to 1.5 eV": 0.62}, "shares_at_the_fermi_level_percent": {"Sr 4d": 54, "Ga 4p": 15, "Ga 4s": 1, "Zn 3d": 1, "the rest": 30}, "states_at_the_fermi_level_per_eV_per_atom_of_its_element": {"Sr 4d": 0.82, "Zn 3d": 0.008, "Ga 4s": 0.024, "Ga 4p": 0.68}}, "structure": {"cell": {"a": 11.278, "b": 4.666, "c": 15.849, "beta": 110.73}, "sites": [["Sr", "4i", 0.0525, 0, 0.3949], ["Sr", "4i", 0.1034, 0, 0.9211], ["Sr", "4i", 0.2679, 0, 0.236], ["Zn", "4i", 0.365, 0, 0.4569], ["Zn", "4i", 0.4067, 0, 0.9209], ["Zn", "4i", 0.4292, 0, 0.7634], ["Ga", "4i", 0.246, 0, 0.6082]], "relaxed_in": "r²SCAN", "starting_structure": "a calculated one from the Alexandria database"}, "ground_state": {"method": "r²SCAN", "program": "our DFT code", "energy_above_hull_meV_per_atom": 19, "magnetic_order": "none"}, "notes_on_the_results": {"notes": ["Within 1.5 eV of the Fermi level the density of states, per eV and atom and averaged over about 0.1 eV, is highest (0.70) at −0.50 eV. Within 1.5 eV of the Fermi level it is lowest (0.35) at −1.25 eV."]}, "run_times": {"this_property": ["Our DFT code, r²SCAN single point with density of states, 2 runs (14 atoms, 8×8×8 k-mesh, 16×16×16 k-mesh for the density of states): 3.5 to 5.3 min each on 16 vCPUs (AMD EPYC).", "Of these, the runs added for the analysis of the shells (methods run: r²SCAN) used 56 vCPU-minutes.", "Of these, the runs added for the analysis of the Fermi level (methods run: r²SCAN) used 85 vCPU-minutes.", "A calculation may also rest on runs that weren't added for it."]}}